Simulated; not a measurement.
{"formula": "RaAgAmS3", "space_group": "C2/m", "property": "electric field gradients and quadrupole couplings", "method": {"name": "r²SCAN+rVV10", "program": "dft", "known_error": "In our tests on 74 crystals, none a known magnet or with a U, 83 quadrupole couplings lay typically 10% from the measured ones, but small ones can be far off, and in four salts with nearly degenerate d orbitals Fe's Mössbauer splittings were mostly 1.6 to 3 times too large."}, "notes": ["The gradients are for atoms at rest. Vzz is the tensor's principal value of largest size. A coupling is the size of eQVzz/h, for the isotope's tabulated quadrupole moment Q (Stone, IAEA, INDC(NDS)-0833, 2021). A site's number counts its element's sites in the structure's order.", "Spin–orbit coupling is left out, which can move the gradients at and beside Am. In our tests it moved some heavy elements' by next to nothing, and Bi's in Bi₂Se₃ by over half.", "We haven't compared a gradient at Ra with measurement, so the known error doesn't cover it.", "The gradients are those of the magnetic state, whose order, uneven filling of the orbitals or slight distortion can give a site a gradient or an asymmetry that the structure's symmetry forbids. Where it makes a site's atoms differ, the largest is given. An NQR line leaves out the hyperfine field of that order, which would split it.", "The remaining notes are on the crystal's structure and ground state.", "Nearly all the compounds of Am and Ra from which the hull is built are copies of like elements' compounds, so a missing competing phase is likelier than usual.", "A partly filled 5f shell has several states in r²SCAN, and a calculation can end in one that is up to 0.1 eV per atom above the lowest, with another gap and another ranking of the magnetic orders. In our tests against measurement, r²SCAN bound trivalent americium too weakly, by about 0.8 eV for each Am atom, and tetravalent by 0.4. So it can make americium divalent where it really isn't.", "The ground state's moments on americium are the spins alone, without the orbital moments that spin–orbit coupling brings. In trivalent americium, the usual kind, the orbital moment cancels the spin, so americium may really have no moment.", "r²SCAN puts the filled 5f levels of americium too high and the empty ones too low, which can close a gap, and then makes its magnetic order unreliable.", "r²SCAN+rVV10 can give a metal moments that are too large, or that the real one lacks, and can choose the wrong order."], "caution": "Some of these results are doubtful; see the notes after them.", "values": {"sites": {"Ag": {"Vzz_1e21_V_per_m2": -4.8, "asymmetry": 0.34}, "Ra": {"Vzz_1e21_V_per_m2": 7.3, "asymmetry": 0.8}, "Am": {"Vzz_1e21_V_per_m2": null}, "S1": {"Vzz_1e21_V_per_m2": 10.6, "asymmetry": 0.02, "Vzz_axis": "along c (towards a neighbouring Ag)", "isotope": "33S", "quadrupole_coupling_size_MHz": 17.8, "highest_NQR_line_MHz": 8.89}, "S2": {"Vzz_1e21_V_per_m2": -5.71, "asymmetry": 0.09, "Vzz_axis": "towards a neighbouring Am", "isotope": "33S", "quadrupole_coupling_size_MHz": 9.57, "highest_NQR_line_MHz": 4.79}, "S3": {"Vzz_1e21_V_per_m2": 2.06, "asymmetry": 0.15, "Vzz_axis": "along a (towards a neighbouring Am)", "isotope": "33S", "quadrupole_coupling_size_MHz": 3.45, "highest_NQR_line_MHz": 1.73}, "S4": {"Vzz_1e21_V_per_m2": 3.69, "asymmetry": 0.22, "Vzz_axis": "towards a neighbouring Ag", "isotope": "33S", "quadrupole_coupling_size_MHz": 6.19, "highest_NQR_line_MHz": 3.12}}}, "structure": {"cell": {"a": 17.689, "b": 4.182, "c": 8.638, "beta": 103.74}, "sites": [["Ag", "4i", 0.0149, 0, 0.7043], ["Ra", "4i", 0.3638, 0, 0.9324], ["Am", "4i", 0.3376, 0, 0.4216], ["S", "2a", 0, 0, 0], ["S", "2d", 0, 0.5, 0.5], ["S", "4i", 0.1748, 0, 0.3693], ["S", "4i", 0.1723, 0, 0.7982]], "relaxed_in": "r²SCAN+rVV10", "starting_structure": "a guess, made by putting other elements into another crystal's structure, with its cell estimated from like compounds, by learned potentials and a fit to DFT's volumes"}, "ground_state": {"method": "r²SCAN+rVV10", "program": "dft", "energy_above_hull_meV_per_atom": 46, "magnetic_order": "ferromagnetic", "kind_of_order_is_decided_in_this_method": false}, "notes_on_the_results": {"notes": ["In 10²¹ V/m², Vzz comes out as −13.1 (asymmetry 0.46) at Am. That isn't given as a value, since the f shell may be partly filled, and this calculation can't be relied on for which of its orbitals are filled.", "By Löwdin's projections, S1's p orbital along the axis of Vzz holds 1.53 electrons, and the two across it 1.65 each on average; S2's p orbital along the axis of Vzz holds 1.59 electrons, and the two across it 1.59 each on average; S4's p orbital along the axis of Vzz holds 1.55 electrons, and the two across it 1.58 each on average. These counts move charge from anions to cations, so they compare only between sites with like neighbours, and to about 0.03 electron. In our tests an imbalance of under 0.2 electron followed the gradient poorly.", "At Ag and Ra, a coarser mesh of k-points may change the gradient by up to a quarter, or by 0.04 × 10²¹ V/m² where it is small.", "Where the asymmetry is near 1, Vzz's sign and axis say little.", "The remaining notes are on the crystal's structure and ground state.", "The crystal lies 46 meV per atom above another structure of this formula, one built by analogy with a form of BaNdAgS₃, in space group Cmcm.", "The magnetic order is undecided, since the lowest states are too close to rank with confidence."]}, "run_times": {"this_property": ["r²SCAN+rVV10 single point with electric field gradients, 2 runs (12 atoms, spin-polarised): 90 s (288 k-points) and 9.1 min (648 k-points) on 16 vCPUs (Intel Xeon).", "r²SCAN+rVV10 single point (12 atoms, 288 k-points, spin-polarised): 2.9 min on 16 vCPUs (Intel Xeon).", "Together these used 3.6 vCPU-hours."]}}